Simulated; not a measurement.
{"formula": "TaNb2W", "space_group": "P4/mmm", "property": "orbital make-up of the electronic states", "method": {"name": "r²SCAN, with Löwdin's projections of the states", "program": "our DFT code", "known_error": "In our tests on 61 crystals, our DFT code and VASP agreed within 0.05 eV on a centre and 1 point on a share nine times in ten, but another choice of orbitals often changes a share by 10 to 60% of itself, and typically moves a centre by 0.1 eV, or by 0.3 for an early metal's d and 0.7 for a metal's p."}, "notes": ["Our DFT code projects the states on free atoms' orbitals, made orthogonal by Löwdin's method, and our own script averages over energy, so counts and shares are approximate.", "A shell's centre is the mean energy of the middle 80% of its filled states, over all its element's atoms, and its marks are the means around their 10% and 90% points. Its count includes its share of the bonds, so a formally empty shell has one too.", "Energies are from the Fermi level, and states are counted down to −17 eV. A shell may have gaps between its marks, so its centre is a mean and needn't be a level. Weight in a distant band can pull a mark far out, and the centre too.", "Densities of states are of both spins, and are converged to about 5%, except beside narrow peaks and in dips. Those at the Fermi level are averaged over about 0.1 eV, so beside a steep edge they take in its tail.", "The rest of the states lies in shells that aren't named, such as most elements' outer s, or in no orbital, as between the atoms. Most metals' empty p shells aren't projected on, so their neighbours' counts and shares take in part of that weight.", "These states are calculated without spin–orbit coupling, which would split Ta 5d and W 5d."], "caution": "The crystal's structure or ground state is in some doubt; see the notes after the results.", "structure": {"cell": {"a": 4.616, "c": 3.263}, "sites": [["Ta", "1a", 0, 0, 0], ["Nb", "2e", 0, 0.5, 0.5], ["W", "1c", 0.5, 0.5, 0]], "relaxed_in": "r²SCAN", "starting_structure": "a calculated one from the Alexandria database"}, "values": {"filled_shells": {"Ta 5d": {"electrons_per_atom": 3.9, "centre_eV": -1.73, "lower_mark_eV": -3.7, "upper_mark_eV": -0.3}, "Nb 4d": {"electrons_per_atom": 4.3, "centre_eV": -1.89, "lower_mark_eV": -3.9, "upper_mark_eV": -0.4}, "W 5d": {"electrons_per_atom": 4.9, "centre_eV": -1.89, "lower_mark_eV": -3.6, "upper_mark_eV": -0.5}}, "states_at_the_fermi_level_per_eV_per_atom": 1.08, "mean_states_per_eV_per_atom_in_ranges_from_the_fermi_level": {"−1.5 to 0 eV": 1.33, "−0.3 to 0 eV": 1.32, "0 to 0.3 eV": 0.95, "0 to 1.5 eV": 0.52}, "shares_at_the_fermi_level_percent": {"Nb 4d": 43, "Ta 5d": 26, "W 5d": 17, "the rest": 14}, "states_at_the_fermi_level_per_eV_per_atom_of_its_element": {"Ta 5d": 1.14, "Nb 4d": 0.92, "W 5d": 0.74}}, "ground_state": {"method": "r²SCAN", "program": "our DFT code", "energy_above_hull_meV_per_atom": 51, "magnetic_order": "none"}, "notes_on_the_results": {"notes": ["Within 1.5 eV of the Fermi level the density of states, per eV and atom and averaged over about 0.1 eV, is highest (1.63) at −0.60 eV. It stays above half of that from −2.08 to +0.23 eV, which reaches beyond those 1.5 eV. Within 1.5 eV of the Fermi level it is lowest (0.32) at +0.90 eV.", "The remaining notes are on the crystal's structure and ground state.", "Another structure of this formula, one from OQMD in space group F-43m, lies 32 meV per atom below the crystal."]}, "run_times": {"this_property": ["Our DFT code, r²SCAN single point with density of states (4 atoms, 704 k-points, 3,920-point k-mesh for the density of states): 41 s on 4 vCPUs (Intel Xeon)."]}}